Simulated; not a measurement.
{"formula": "La3Te4", "space_group": "I-43d", "property": "relaxed structure and ground state", "method": {"name": "rev-vdW-DF2", "program": "VASP 6.6.1", "in_general": "The crystal is relaxed with density functional theory in VASP, a plane-wave PAW code, using rev-vdW-DF2, a nonlocal van der Waals functional, with spin. DFT starts from a learned potential's guess (PET-MAD or PET-OMat) where that lies near the starting structure, and from the starting structure too where the guess goes far. A few collinear magnetic orders are tried wherever a moment survives, and the relaxation keeps the starting symmetry unless such an order lowers it. All this is at 0 K, for perfectly ordered crystals, without zero-point energy, spin–orbit coupling or a Hubbard U. VASP gives the energies, forces and stresses, and our own optimiser moves the atoms and the cell, with the stress corrected for the finite cutoff."}, "values": {"volume_Å3_per_atom": 31.83, "density_g_per_cm3": 6.91, "formation_energy_eV_per_atom": -1.638, "band_gap_eV": 0.0, "magnetic_order": "none"}, "structure": {"cell": {"a": 9.623}, "sites": [["La", "12a", 0.375, 0, 0.25], ["Te", "16c", 0.0762, 0.0762, 0.0762]], "relaxed_in": "rev-vdW-DF2", "starting_structure": "a measured one from the Crystallography Open Database", "before_relaxation": {"space_group": "I-43d", "cell": {"a": 9.619}, "sites": [["La", "12a", 0.375, 0, 0.25], ["Te", "16c", 0.083, 0.083, 0.083]]}}, "measured": ["Measured at an unlisted temperature: a = 9.619 Å (Inorganic Materials (USSR) 1, 943, 1965; COD 1537887). The relaxed volume is 0.1% larger. In the measured cell, the relaxed fractional coordinates put every atom within 0.12 Å of its measured place."], "notes_on_the_results": {"notes": ["Relaxed La₃Te₄: space group I-43d, 14 atoms in the primitive cell, 31.83 Å³ per atom, 6.91 g/cm³", "Neighbours: La has 8 Te (4 at 3.26 and 4 at 3.41 Å). Te has 6 La (3 at 3.26 and 3 at 3.41 Å).", "DFT ends in this structure both from the starting structure and from a learned potential's guess.", "Formation energy: −1.638 eV per atom, from double hcp La (space group P6_3/mmc) and trigonal Te (space group P3_121).", "Magnetism: no moments. No lower state came from starting with parallel spins.", "Band gap (rev-vdW-DF2): none, so it is a metal. The density of states at the Fermi level, averaged over about 0.1 eV, is 0.99 per eV per atom."]}, "run_times": {"this_calculation": ["VASP, rev-vdW-DF2 single point, 5 runs (14 atoms): from 56 s (3×3×3 k-mesh, spin-polarised, light settings) to 2.4 min (5×5×5 k-mesh) on 16 vCPUs, summing to 7.9 min.", "The learned potential PET-OMat, finite-difference Hessian to precondition DFT's relaxation, 2 runs (14 atoms): 8 to 9 s each on 4 vCPUs (Intel Xeon).", "VASP, rev-vdW-DF2 relaxation, 2 runs (14 atoms, 4 steps): 4.0 min (3×3×3 k-mesh) and 5.8 min (4×4×4 k-mesh) on 16 vCPUs.", "VASP, rev-vdW-DF2 single point with band energies (14 atoms, 5×5×5 k-mesh, bands at 32 k-points): 4.7 min on 16 vCPUs (Intel Xeon).", "Together these used 6.0 vCPU-hours."]}}